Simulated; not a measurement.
{"material": "amorphous Ge₂₇As₂₃Se₃₁S₁₉", "nominal_atomic_percent": {"As": 23.0, "Ge": 27.0, "S": 19.0, "Se": 31.0}, "how_its_cells_were_made": "A learned potential (a NEP) cooled 6 melts of about 100 atoms (starting temperature 1200 K) at 0.7 K/ps, under 0.3 GPa, and another, PET-MAD, annealed them. VASP, in r²SCAN+rVV10 without spin, then relaxed each glass's atoms and volume at 0 K. The melts were cooled under a load, which was chosen to bring six trial glasses near their measured densities. So fast a quench leaves more disorder than a real glass has, and the composition may really crystallise or unmix.", "cell": "Number 3 of 6. One cell's values scatter about the glass's.", "atoms_in_the_cell": {"As": 22, "Ge": 26, "S": 18, "Se": 30}, "structure": {"method": "A learned potential's quench, last relaxed in r²SCAN+rVV10 by our DFT code.", "cubic_cell_side_angstrom": 13.986, "positions_angstrom": {"As": [[12.89, 1.17, 5.33], [2.33, 6.71, 0.83], [3.78, 0.12, 13.51], [8.83, 4.56, 11.01], [0.12, 13.0, 11.75], [12.0, 3.9, 2.62], [3.45, 4.05, 9.18], [1.21, 3.55, 4.24], [2.43, 2.04, 12.85], [12.17, 13.21, 10.23], [9.51, 6.92, 11.03], [6.53, 5.47, 10.77], [0.44, 3.79, 1.85], [1.87, 8.05, 12.71], [1.55, 9.69, 3.8], [1.04, 11.08, 10.52], [7.41, 5.41, 5.84], [0.59, 9.98, 13.82], [5.49, 3.29, 10.34], [6.52, 3.35, 7.03], [11.7, 1.56, 10.8], [6.34, 5.41, 13.27]], "Ge": [[9.73, 13.72, 12.91], [10.36, 11.34, 4.4], [3.29, 12.93, 8.47], [7.04, 0.85, 1.08], [5.42, 7.67, 13.71], [0.82, 8.45, 1.77], [5.84, 3.9, 3.32], [3.79, 0.68, 1.96], [1.37, 0.98, 10.93], [11.86, 6.71, 11.59], [8.41, 6.9, 13.27], [9.8, 7.94, 3.49], [4.05, 3.92, 12.34], [9.35, 4.45, 8.63], [6.7, 11.45, 8.24], [12.93, 5.8, 8.18], [7.65, 10.45, 2.05], [0.28, 11.73, 8.24], [7.71, 9.77, 5.37], [2.09, 6.05, 6.7], [13.14, 0.66, 3.0], [1.37, 11.89, 2.64], [8.54, 12.24, 10.47], [13.61, 8.77, 6.61], [8.77, 2.15, 4.16], [11.78, 6.8, 0.54]], "S": [[13.72, 2.54, 10.72], [12.61, 10.24, 7.94], [8.83, 13.46, 0.95], [11.58, 4.09, 8.56], [12.0, 8.46, 13.05], [2.56, 0.99, 8.95], [13.16, 12.44, 2.46], [9.64, 6.4, 1.14], [8.49, 6.25, 7.64], [9.86, 9.34, 5.75], [2.04, 11.86, 6.89], [11.54, 1.0, 13.05], [13.49, 9.91, 4.7], [12.29, 6.98, 6.4], [0.75, 4.55, 7.69], [7.35, 8.9, 13.74], [5.8, 13.8, 2.57], [6.59, 11.15, 10.46]], "Se": [[9.9, 11.42, 12.21], [9.27, 4.58, 4.6], [2.44, 11.35, 0.6], [1.86, 5.9, 4.35], [7.19, 8.32, 3.55], [3.38, 11.58, 10.4], [0.56, 1.49, 1.25], [7.83, 11.95, 4.55], [5.88, 1.24, 13.07], [2.49, 5.27, 10.98], [10.14, 10.08, 2.14], [8.5, 0.56, 11.06], [8.65, 2.4, 7.66], [4.29, 7.68, 1.81], [2.64, 13.53, 3.77], [12.86, 7.22, 2.57], [13.18, 13.8, 8.15], [12.51, 5.0, 13.15], [13.53, 7.19, 10.0], [7.77, 2.97, 1.88], [8.99, 12.11, 8.14], [3.8, 3.06, 2.24], [11.11, 1.81, 2.19], [6.21, 9.4, 7.15], [1.8, 8.3, 7.38], [4.27, 5.72, 7.56], [6.18, 2.05, 5.03], [4.04, 8.84, 12.16], [5.42, 13.31, 7.48], [12.83, 3.52, 5.04]]}}, "density": {"method": "The volume that VASP's r²SCAN+rVV10 gave after the learned potential's quench.", "known_error": "It was about 4% under the measured density in 32 chalcogenide glasses and films.", "g_per_cm3": 3.94}, "thermal_conductivity": {"method": "Calculated by the harmonic theory of Allen and Feldman, in r²SCAN+rVV10 without spin, by our plane-wave PAW DFT code. That relaxed the cell's atoms again at its volume, to 0.003 eV/Å, and found its force constants by perturbation theory, at 300 eV and Γ. They were interpolated to 4×4×4 wavevectors, with the long-ranged forces of the Born charges. A mode's diffusivity sums its couplings to the others by the heat flux, and we gave that sum's delta function a Gaussian's standard deviation of 0.52 meV, which is four spacings of the lower half of the modes. The modes have Bose–Einstein statistics, and the structure is frozen at every temperature. Anharmonicity, the long free paths of sound waves, any electrons' heat and a film's interfaces are left out.", "known_error": "It usually reads low, and it failed its check on changes. For about 35 chalcogenide glasses and films at room temperature, it gave a median of about 0.75 of the measured value, and 0.6 to 1.15 for eight in ten. Most bulk selenides read about 0.7, as did Ge₂Sb₂Te₅, the best-measured film, while one laboratory's films and two Te-rich glasses mostly read high. It followed the changes among bulk Ge–Ga–Se glasses, but among like tellurides it did worse than assuming none. Other temperatures are unchecked, and many such glasses soften or crystallise below 600 K.", "at_300_k_w_per_m_k": 0.155, "along_x_y_and_z_at_300_k_w_per_m_k": [0.176, 0.114, 0.174], "by_temperature_w_per_m_k": {"100 K": 0.137, "150 K": 0.147, "200 K": 0.151, "250 K": 0.154, "300 K": 0.155, "400 K": 0.156, "500 K": 0.157, "600 K": 0.157}}, "dielectric_response": {"method": "Perturbation theory in r²SCAN+rVV10 by our DFT code, on one shifted k-point, with the ions' part from the harmonic modes at Γ. One soft mode can dominate that part in a cell.", "known_error": "These weren't checked against measurements, and defect levels in a quenched cell's gap can inflate them. In 99 chalcogenide cells the electronic constant was a median 6% above that of a method in VASP, and the static one 9%.", "electronic_dielectric_constant": 7.2, "static_dielectric_constant": 11.6, "mean_born_charges_e": {"As": 0.35, "Ge": 2.27, "S": -1.67, "Se": -1.22}}, "run_times": ["r²SCAN+rVV10 relaxation, perturbation theory with a field and Allen–Feldman sums in our DFT code (96 atoms): 765 s on 16 vCPUs (AMD EPYC)."]}